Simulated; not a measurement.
{"formula": "La2RhCuAs2O2", "space_group": "P-4m2", "property": "band gap", "method": {"name": "HSE06, without phonons or spin–orbit coupling", "program": "dft", "known_error": "In our tests HSE06 closed several narrow gaps, of up to 0.3 eV, and an optical one of 0.75 eV. A zero can also be false where the real crystal has a lower symmetry."}, "notes": ["The calculation keeps the crystal's symmetry, so it could miss a gap that needs orbitals or charges to order, or atoms to pair.", "The remaining notes are on the crystal's structure and ground state.", "r²SCAN binds monovalent Cu in oxides too weakly against divalent Cu and the metal, by about 0.1 eV for each Cu atom in our test against measurement. So it makes Cu₂O unstable against CuO and Cu, though the real one is stable."], "structure": {"cell": {"a": 4.149, "c": 8.467}, "sites": [["La", "2g", 0, 0.5, 0.3595], ["Rh", "1a", 0, 0, 0], ["Cu", "1b", 0.5, 0.5, 0], ["As", "2g", 0, 0.5, 0.851], ["O", "1c", 0.5, 0.5, 0.5], ["O", "1d", 0, 0, 0.5]], "relaxed_in": "r²SCAN", "starting_structure": "a calculated one from the Open Quantum Materials Database"}, "values": {"band_gap_eV": 0.0}, "ground_state": {"method": "r²SCAN", "program": "dft", "energy_above_hull_meV_per_atom": 27, "band_gap_eV": 0.0, "magnetic_order": "none"}, "run_times": {"this_property": ["HSE06 single point with band energies (8 atoms, 128 k-points, bands at 4 k-points): 1.9 min on 16 vCPUs (AMD EPYC).", "HSE06 single point (8 atoms, 128 k-points): 68 s on 16 vCPUs (AMD EPYC).", "Together these used 48 vCPU-minutes."]}}